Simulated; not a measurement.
{"formula": "Sb3TeI7", "space_group": "P3m1", "property": "orbital make-up of the electronic states", "method": {"name": "r²SCAN+rVV10, with Löwdin's projections of the states", "program": "our DFT code", "known_error": "In our tests on 61 crystals, our DFT code and VASP agreed within 0.05 eV on a centre and 1 point on a share nine times in ten, but another choice of orbitals often changes a share by 10 to 60% of itself, and typically moves a centre by 0.1 eV, or by 0.3 for an early metal's d and 0.7 for a metal's p."}, "notes": ["Our DFT code projects the states on free atoms' orbitals, made orthogonal by Löwdin's method, and our own script averages over energy, so counts and shares are approximate.", "A shell's centre is the mean energy of the middle 80% of its filled states, over all its element's atoms, and its marks are the means around their 10% and 90% points. Its count includes its share of the bonds, so a formally empty shell has one too.", "Energies are from the valence-band top, and states are counted down to −17 eV. A shell may have gaps between its marks, so its centre is a mean and needn't be a level. Weight in a distant band can pull a mark far out, and the centre too.", "The shares of the highest filled and the lowest empty state are means over any states that are degenerate with them. Those within 0.3 eV can differ, since a flatter band nearby can outweigh that state.", "The rest of the states lies in shells that aren't named, such as most elements' outer s, or in no orbital, as between the atoms.", "These states are calculated without spin–orbit coupling, which would split I 5p, Sb 5p and Te 5p.", "The remaining notes are on the crystal's structure and ground state.", "The gap of a halide in r²SCAN+rVV10 is typically 25 to 35% too narrow, by our tests.", "With spin–orbit coupling a gap in r²SCAN+rVV10 is usually too narrow, so it needn't be nearer the real one than the gap without."], "structure": {"cell": {"a": 8.532, "c": 6.905}, "sites": [["Sb", "3d", 0.1618, 0.8382, 0], ["Te", "1a", 0, 0, 0.2523], ["I", "1b", "1/3", "2/3", 0.7172], ["I", "3d", 0.5028, 0.4972, 0.249], ["I", "3d", 0.8328, 0.1672, 0.7372]], "relaxed_in": "r²SCAN+rVV10", "starting_structure": "a calculated one, made by putting other elements into a structure from the Materials Project or the Crystallography Open Database and relaxing it with the learned potential PET-OMat"}, "values": {"filled_shells": {"Sb 5s": {"electrons_per_atom": 2.0, "centre_eV": -8.26, "lower_mark_eV": -12.1, "upper_mark_eV": -0.9}, "Sb 5p": {"electrons_per_atom": 2.5, "centre_eV": null, "lower_mark_eV": null, "upper_mark_eV": -2.1}, "Te 5s": {"electrons_per_atom": 1.9, "centre_eV": -10.46, "lower_mark_eV": -11.6, "upper_mark_eV": -6.5}, "Te 5p": {"electrons_per_atom": 4.2, "centre_eV": -1.98, "lower_mark_eV": -5.2, "upper_mark_eV": -0.3}, "I 5p": {"electrons_per_atom": 5.2, "centre_eV": -1.92, "lower_mark_eV": -3.9, "upper_mark_eV": -0.6}}, "shares_within_0.3_eV_of_the_valence_band_top_percent": {"I 5p": 61, "Te 5p": 21, "Sb 5s": 14, "Sb 5p": 2, "the rest": 1}, "shares_within_0.3_eV_of_the_conduction_band_bottom_percent": {"Sb 5p": 62, "I 5p": 23, "Te 5p": 4, "Te 5s": 2, "the rest": 10}, "shares_of_the_highest_filled_state_percent": {"I 5p": 60, "Te 5p": 24, "Sb 5s": 13, "Sb 5p": 1, "the rest": 1}, "shares_of_the_lowest_empty_state_percent": {"Sb 5p": 65, "I 5p": 20, "Te 5s": 2, "Te 5p": 1, "the rest": 13}}, "ground_state": {"method": "r²SCAN+rVV10", "program": "our DFT code", "energy_above_hull_meV_per_atom": 6, "magnetic_order": "none"}, "notes_on_the_results": {"notes": ["Part of Sb 5p lies far down, among the s bands, which pull its lower mark down to −9.7 eV, and can pull its centre too, which comes out at −3.80 eV, so neither is given as a value."]}, "run_times": {"this_property": ["Our DFT code, r²SCAN+rVV10 single point with density of states (11 atoms, 4×4×4 k-mesh, 8×8×8 k-mesh for the density of states): 66 s on 16 vCPUs (Intel Xeon)."]}}